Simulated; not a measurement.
{"material": "amorphous SiO₂/largely crystalline HfO₂ with an oxide layer of 75% Ca and 25% Zr", "family": "dipole layers between amorphous silica and largely crystalline hafnia", "design": {"dopant": "Ca", "codopant": "Zr", "share": 25}, "added_cations_1e14_per_cm2": {"Ca": 5.44, "Zr": 1.81}, "method": "Learned potentials made this structure. NEP89 quenched the two films, and PET-MAD relaxed them, and then, with every mass set to 25 u, melted the middle of the stack at 5000 K, held it at 3200 K for 4.5 ps, cooled it to 1400 K in 9 ps and then to 100 K, and relaxed it. r²SCAN at 500 eV (PAW, Γ point, dipole correction) then relaxed it for up to 12 steps, towards 0.12 eV/Å. Atoms tagged 0 stayed where the potentials put them, and those tagged 2 moved as one body. The undoped stacks' and crystalline oxides' values were calculated beforehand in the DFT code, with the same PAW files. A threshold shift is the vacuum step of a blank, which is the same stack with a layer of HfO₂, less this stack's.", "check_against_measurements": "This method missed its check: for six elements, differences between mean shifts were 0.32 V off, where 0.25 was allowed and predicting no change gives 0.44. That supports a large change's direction, and not its size. The other quantities are unchecked. No measured shift was compared for Ca. No measured shift was compared for Zr.", "limits": "There is no silicon channel, gate metal or fixed charge, and the layer was put at the interface by hand. The potentials have no explicit long-range electrostatics. PET-MAD's energies favour large dipoles more than r²SCAN's do, so it probably exaggerates differences between layers. The slab's free faces can set its gap. The melt's height is fixed by an assumed volume for each oxide, which the added thickness mostly repeats.", "note": "This is one small glass. Its step scatters from glass to glass by 0.6 to 1.2 V, depending on the layer, so only the mean of many is a prediction. A state's shares are as the DFT code divides it among the atoms, and another division would give other shares.", "zero_of_the_shifts": "The blank only adds HfO₂ to HfO₂, which should shift nothing, yet its vacuum step lies 0.26 ± 0.05 V from that of the stack with no layer, for an unknown cause. So the zero of these shifts is unsure by about that much, and those from the blank were mostly more negative than the measured ones.", "threshold_shift_of_all_cells_V": {"mean": -0.646, "standard_error": 0.07, "cells": 127, "mean_from_the_stack_with_no_layer": -0.382}, "r2SCAN": {"vacuum_step_hafnia_less_silica_eV": -0.823, "slab_gap_eV": 4.156, "highest_filled_state_shares": {"O": 0.94, "Si": 0.02, "Hf": 0.0, "Ca": 0.04, "Zr": 0.0}, "lowest_empty_state_shares": {"O": 0.42, "Si": 0.0, "Hf": 0.52, "Ca": 0.01, "Zr": 0.05}, "threshold_shift_V": -0.873, "largest_force_left_eV_per_angstrom": 0.119, "dopants": {"Ca": {"effective_coordination_number": 4.67, "oxygen_bond_angstrom": 2.341, "share_of_its_oxygens_on_Si": 0.56, "share_of_its_oxygens_on_Hf": 0.48}, "Zr": {"effective_coordination_number": 4.25, "oxygen_bond_angstrom": 2.027, "share_of_its_oxygens_on_Si": 0.25, "share_of_its_oxygens_on_Hf": 0.5}}, "Si_O_Si_bridges": 44, "oxygens_on_one_Si": 9, "O_O_bonds": 0}, "structure_from_the_learned_potentials": {"cell_angstrom": [10.5, 10.5, 29.0], "elements": "O O O O O Si Si O O O O O O O Si O O Si O O O Si Si Si Si O O Si O O O Si O Si O O O O O O O Si O O O Si O Si O O Si Si O O Si O Si O O Si Si O O O Si O Si O O Si O Si O O O O Hf Hf O Hf Hf O O O O O O O O Hf O O Hf Hf O Hf O Hf Hf O O O Hf O Hf Hf O Hf O Hf O O O O Hf O Hf Hf O Hf O Hf O Hf O O O O O O O O O O O O O O O Hf Hf Hf O O Ca Ca O Ca Ca O Zr Zr Ca O O Ca O O O O O O", "tags": "000100001100000111100001011101001111100100100110101111101101001110011110211212212211111222212122211111211222112122121222111211122212112221212112111111111111111111", "positions_angstrom": [[8.595, 2.858, 5.434], [7.49, 2.323, 7.745], [4.572, 2.184, 8.029], [4.304, 6.552, 11.978], [8.938, 7.068, 8.686], [7.246, 3.088, 6.336], [4.482, 1.883, 6.44], [7.182, 4.684, 6.618], [7.62, 3.332, 11.996], [5.289, 10.313, 9.216], [0.291, 10.341, 8.099], [3.583, 8.041, 5.982], [9.866, 8.601, 6.393], [5.073, 6.066, 6.547], [10.054, 2.414, 6.037], [2.116, 4.198, 12.02], [1.068, 6.607, 12.228], [4.862, 1.396, 9.408], [3.359, 0.895, 10.073], [5.875, 2.416, 5.756], [7.478, 7.368, 6.584], [3.532, 6.531, 6.587], [8.811, 2.454, 8.667], [3.99, 8.106, 12.142], [6.568, 6.095, 7.121], [8.774, 3.714, 9.623], [2.799, 8.304, 13.292], [2.551, 1.007, 15.531], [2.935, 6.519, 8.107], [3.439, 5.005, 10.191], [10.207, 0.818, 5.699], [3.209, 9.513, 6.57], [5.193, 4.116, 11.809], [9.704, 9.896, 12.04], [0.086, 8.89, 13.005], [10.235, 0.86, 12.377], [8.986, 1.144, 9.58], [2.65, 5.409, 5.773], [6.499, 6.269, 8.742], [5.878, 2.102, 10.403], [4.184, 0.282, 6.195], [2.167, 3.931, 6.314], [0.946, 5.501, 9.874], [8.343, 9.506, 8.211], [10.048, 2.59, 7.647], [7.674, 6.792, 9.753], [4.038, 0.428, 15.258], [9.527, 10.202, 9.109], [8.065, 5.739, 10.913], [0.786, 3.398, 5.61], [3.749, 4.932, 12.009], [1.195, 7.726, 13.411], [9.941, 9.446, 10.477], [3.47, 8.787, 10.756], [0.922, 5.193, 11.48], [2.064, 4.099, 7.948], [3.761, 9.815, 9.566], [0.748, 7.199, 14.832], [1.741, 9.798, 5.975], [8.625, 4.247, 11.126], [8.673, 8.107, 7.417], [3.147, 9.31, 8.172], [10.075, 4.344, 11.848], [5.41, 8.832, 12.583], [7.037, 8.449, 12.273], [3.262, 2.797, 5.909], [2.335, 5.307, 9.019], [7.121, 8.012, 10.683], [8.1, 9.705, 12.405], [6.079, 2.775, 11.875], [7.429, 7.381, 13.392], [0.245, 10.005, 6.509], [3.916, 2.793, 23.499], [4.986, 2.807, 19.94], [4.976, 6.387, 19.736], [1.474, 2.792, 23.56], [8.997, 1.077, 19.386], [2.624, 4.542, 23.134], [9.124, 8.041, 21.545], [0.96, 9.622, 18.025], [0.035, 6.291, 22.035], [9.165, 9.797, 23.495], [7.557, 4.355, 17.668], [2.268, 7.927, 17.836], [10.201, 7.963, 17.82], [5.045, 1.036, 18.009], [2.513, 2.281, 16.571], [9.164, 2.796, 23.498], [6.723, 2.794, 23.552], [2.623, 1.041, 23.133], [6.404, 1.044, 21.734], [10.251, 6.343, 19.923], [7.87, 4.543, 23.126], [3.549, 4.52, 19.42], [1.474, 9.79, 23.558], [0.037, 2.793, 22.029], [9.126, 1.05, 21.541], [0.901, 2.974, 17.797], [3.724, 1.077, 19.498], [7.806, 9.808, 19.535], [2.508, 9.984, 19.269], [8.037, 1.682, 14.81], [2.623, 8.04, 23.135], [7.623, 1.175, 17.807], [1.046, 6.328, 18.331], [5.285, 6.294, 22.025], [6.399, 4.544, 21.735], [7.87, 8.043, 23.127], [7.475, 7.988, 17.735], [6.252, 2.761, 18.27], [3.876, 1.044, 21.547], [10.296, 9.697, 19.842], [6.723, 6.294, 23.551], [3.916, 9.796, 23.505], [8.814, 7.997, 19.377], [3.875, 8.048, 21.548], [3.656, 8.075, 19.413], [7.873, 1.044, 23.125], [1.152, 1.043, 21.743], [0.039, 9.791, 22.028], [7.706, 6.226, 19.491], [8.843, 4.538, 19.42], [2.492, 2.695, 19.297], [5.286, 2.793, 22.026], [10.193, 2.85, 16.118], [10.22, 4.748, 17.912], [10.277, 2.864, 19.764], [1.15, 4.544, 21.748], [1.476, 6.291, 23.566], [3.919, 6.294, 23.502], [0.055, 0.999, 18.021], [6.724, 9.794, 23.553], [4.95, 8.222, 17.862], [5.018, 9.767, 19.906], [9.121, 4.549, 21.543], [3.872, 4.548, 21.545], [9.165, 6.293, 23.506], [7.729, 2.807, 19.716], [1.152, 8.038, 21.746], [6.391, 9.838, 18.049], [5.285, 9.794, 22.029], [6.138, 6.368, 17.927], [6.326, 9.871, 15.978], [6.401, 8.045, 21.736], [10.202, 0.989, 14.745], [8.995, 7.046, 15.063], [6.024, 2.843, 16.076], [6.094, 5.593, 13.865], [3.82, 4.306, 15.897], [1.852, 1.46, 14.151], [8.279, 3.422, 15.868], [6.078, 1.141, 15.003], [1.738, 1.847, 12.06], [8.159, 4.993, 14.799], [1.59, 10.308, 16.181], [4.4, 8.533, 15.663], [5.462, 6.32, 16.01], [4.959, 4.466, 18.001], [2.458, 6.278, 19.777], [3.858, 4.841, 13.71], [2.244, 4.745, 17.71], [5.71, 1.793, 13.08]]}, "structure_after_r2SCAN": {"cell_angstrom": [10.5, 10.5, 29.0], "elements": "O O O O O Si Si O O O O O O O Si O O Si O O O Si Si Si Si O O Si O O O Si O Si O O O O O O O Si O O O Si O Si O O Si Si O O Si O Si O O Si Si O O O Si O Si O O Si O Si O O O O Hf Hf O Hf Hf O O O O O O O O Hf O O Hf Hf O Hf O Hf Hf O O O Hf O Hf Hf O Hf O Hf O O O O Hf O Hf Hf O Hf O Hf O Hf O O O O O O O O O O O O O O O Hf Hf Hf O O Ca Ca O Ca Ca O Zr Zr Ca O O Ca O O O O O O", "tags": "000100001100000111100001011101001111100100100110101111101101001110011110211212212211111222212122211111211222112122121222111211122212112221212112111111111111111111", "positions_angstrom": [[8.595, 2.858, 5.434], [7.49, 2.323, 7.745], [4.572, 2.184, 8.029], [3.923, 6.761, 11.427], [8.938, 7.068, 8.686], [7.246, 3.088, 6.336], [4.482, 1.883, 6.44], [7.182, 4.684, 6.618], [7.673, 3.42, 11.894], [5.194, 10.373, 9.363], [0.291, 10.341, 8.099], [3.583, 8.041, 5.982], [9.866, 8.601, 6.393], [5.073, 6.066, 6.547], [10.054, 2.414, 6.037], [2.176, 4.434, 11.999], [0.818, 6.7, 12.339], [4.822, 1.478, 9.429], [3.25, 1.085, 9.966], [5.875, 2.416, 5.756], [7.478, 7.368, 6.584], [3.532, 6.531, 6.587], [8.811, 2.454, 8.667], [3.754, 8.232, 11.992], [6.568, 6.095, 7.121], [8.794, 3.773, 9.55], [2.678, 8.335, 13.259], [2.68, 1.263, 15.028], [2.935, 6.519, 8.107], [3.475, 4.762, 10.04], [10.207, 0.818, 5.699], [3.209, 9.513, 6.57], [5.359, 4.44, 11.614], [9.642, 9.918, 11.988], [-0.129, 8.921, 13.136], [10.29, 0.856, 12.183], [9.003, 1.152, 9.583], [2.65, 5.409, 5.773], [6.499, 6.269, 8.742], [5.879, 2.277, 10.284], [4.184, 0.282, 6.195], [2.167, 3.931, 6.314], [1.031, 5.686, 9.919], [8.343, 9.506, 8.211], [10.048, 2.59, 7.647], [7.666, 6.832, 9.735], [4.156, 0.654, 14.834], [9.527, 10.202, 9.109], [8.141, 5.83, 10.91], [0.786, 3.398, 5.61], [3.797, 5.115, 11.757], [1.081, 7.799, 13.512], [9.92, 9.388, 10.452], [3.108, 9.12, 10.802], [0.925, 5.338, 11.518], [2.064, 4.099, 7.948], [3.612, 9.97, 9.56], [0.768, 7.267, 14.979], [1.741, 9.798, 5.975], [8.691, 4.324, 11.052], [8.673, 8.107, 7.417], [3.147, 9.31, 8.172], [10.162, 4.316, 11.728], [5.234, 8.886, 12.403], [6.914, 8.629, 12.114], [3.262, 2.797, 5.909], [2.335, 5.307, 9.019], [7.043, 8.072, 10.576], [7.992, 9.885, 12.204], [6.102, 3.017, 11.706], [7.317, 7.653, 13.282], [0.245, 10.005, 6.509], [3.96, 3.248, 22.83], [5.039, 3.216, 19.291], [4.986, 6.818, 19.155], [1.519, 3.247, 22.89], [9.03, 1.52, 18.733], [2.668, 4.997, 22.464], [9.168, 8.496, 20.876], [1.004, 10.051, 17.418], [0.08, 6.746, 21.366], [9.209, 10.252, 22.826], [7.561, 4.907, 17.133], [2.298, 8.407, 17.175], [10.188, 8.466, 17.135], [5.163, 1.483, 17.318], [2.644, 2.45, 16.189], [9.208, 3.251, 22.828], [6.767, 3.249, 22.883], [2.667, 1.496, 22.463], [6.448, 1.499, 21.065], [10.333, 6.785, 19.162], [7.914, 4.998, 22.457], [3.53, 4.99, 18.804], [1.519, 10.245, 22.889], [0.082, 3.248, 21.36], [9.171, 1.505, 20.872], [0.972, 3.372, 17.217], [3.779, 1.541, 18.796], [7.867, 10.246, 18.894], [2.567, 10.437, 18.634], [8.165, 2.131, 14.425], [2.668, 8.495, 22.466], [7.679, 1.663, 17.16], [1.064, 6.773, 17.409], [5.33, 6.749, 21.356], [6.444, 4.999, 21.066], [7.915, 8.498, 22.458], [7.561, 8.346, 17.128], [6.318, 3.246, 17.68], [3.92, 1.499, 20.878], [10.346, 10.15, 19.206], [6.768, 6.749, 22.881], [3.961, 10.251, 22.835], [8.89, 8.422, 18.753], [3.919, 8.503, 20.879], [3.659, 8.51, 18.752], [7.917, 1.499, 22.455], [1.196, 1.498, 21.074], [0.083, 10.246, 21.359], [7.751, 6.69, 18.988], [8.911, 5.027, 18.788], [2.53, 3.16, 18.748], [5.33, 3.248, 21.357], [10.46, 3.277, 15.458], [10.165, 5.141, 17.168], [10.341, 3.312, 19.09], [1.194, 4.999, 21.078], [1.521, 6.746, 22.896], [3.964, 6.749, 22.832], [0.045, 1.412, 17.338], [6.769, 10.249, 22.884], [5.017, 8.63, 17.272], [5.065, 10.243, 19.24], [9.165, 5.004, 20.873], [3.917, 5.003, 20.876], [9.209, 6.748, 22.837], [7.808, 3.269, 19.089], [1.196, 8.493, 21.077], [6.42, 10.222, 17.496], [5.33, 10.25, 21.36], [6.206, 6.737, 17.414], [6.54, 10.197, 15.452], [6.446, 8.5, 21.067], [10.314, 1.312, 14.42], [8.799, 7.586, 15.026], [6.124, 3.419, 15.526], [6.296, 5.681, 13.602], [3.846, 4.487, 15.417], [2.024, 1.838, 13.678], [8.542, 3.878, 15.444], [6.234, 1.554, 14.735], [1.634, 2.097, 11.631], [8.434, 5.402, 14.363], [1.59, 10.623, 15.554], [4.708, 8.817, 15.004], [5.676, 6.718, 15.51], [4.957, 4.905, 17.428], [2.461, 6.725, 18.967], [4.017, 5.254, 13.413], [2.243, 5.099, 17.016], [5.629, 2.051, 12.871]]}, "run_times": ["melt and quench of 2 cells with the learned potential PET-MAD, 64 runs (162 atoms): 1,955 to 5,903 s each on 4 vCPUs (AMD EPYC, Intel Xeon).", "r²SCAN relaxation, 127 runs (162 atoms): 81 to 926 s each on 16 vCPUs (AMD EPYC, Intel Xeon).", "HSE06 single point, 4 runs (162 atoms): 489 to 983 s each on 16 vCPUs (AMD EPYC, Intel Xeon)."]}